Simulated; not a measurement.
{"formula": "ScCoNiZn", "space_group": "F-43m", "property": "Bader charges", "method": {"name": "r²SCAN, with Bader's analysis of the density", "program": "our DFT code", "known_error": "In our tests on over 100 crystals, our DFT code's and VASP's mean charges of an element differed by 0.01 e in the median, and by about 0.3 e at most, in perchlorates, where our DFT code's match a calculation with all the electrons."}, "notes": ["A Bader charge is not an oxidation state: in a salt it's usually smaller, and in an alloy it also counts how the atoms share the space.", "Our own script averages the atoms' charges, and gives any maximum of the density on a bond between two like atoms of a non-metal or metalloid to those atoms.", "Electrons between the atoms, as in an electride, count as an atom's unless the density has a maximum there.", "The remaining notes are on the crystal's structure and ground state.", "r²SCAN puts the magnetic metals Cr, Fe and Co too low in energy beside many of their compounds, so one that has been made can seem unstable, most of all where that element is among its competing phases.", "r²SCAN can give a metal moments that are too large, or that the real one lacks, and can choose the wrong order."], "caution": "The crystal's structure or ground state is in some doubt; see the notes after the results.", "structure": {"cell": {"a": 5.986}, "sites": [["Sc", "4a", 0, 0, 0], ["Co", "4c", 0.25, 0.25, 0.25], ["Ni", "4d", 0.75, 0.75, 0.75], ["Zn", "4b", 0.5, 0.5, 0.5]], "relaxed_in": "r²SCAN", "starting_structure": "a calculated one from the Open Quantum Materials Database"}, "values": {"mean_charges_e": {"Sc": 1.48, "Co": -0.57, "Ni": -0.78, "Zn": -0.13}, "mean_basin_volumes_Å3": {"Sc": 9.8, "Co": 14.9, "Ni": 15.3, "Zn": 13.6}}, "ground_state": {"method": "r²SCAN", "program": "our DFT code", "energy_above_hull_meV_per_atom": 82, "magnetic_order": "antiferromagnetic"}, "notes_on_the_results": {"notes": ["The remaining notes are on the crystal's structure and ground state.", "In its magnetic order, a distortion strains the crystal by up to 1.8%, which is averaged out in the structure that is given."]}, "run_times": {"this_property": ["Our DFT code, r²SCAN single point with Bader charges (8 atoms, 2,048 k-points, spin-polarised): 81 s on 16 vCPUs (AMD EPYC)."]}}